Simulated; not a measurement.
{"formula": "HfTi2Fe4As4", "space_group": "Pm", "property": "altermagnetism and spin splitting", "method": {"name": "r²SCAN", "program": "dft", "known_error": "Its classing of a given order agreed with a second analysis for all 137 antiferromagnets in our tests, so it is as sure as the calculated order and structure."}, "notes": ["These values belong to the calculated collinear order, which may well not be the real one, and another order would have others.", "In the calculated order, spins are parallel out to 3.61 Å, and opposed in all of the Fe3–Fe4 pairs at 4.26 Å and in none of the Fe1–Fe2 pairs at 4.33 Å. An element's sites are numbered as they come in the structure. The real crystal's pattern can be another.", "The values leave out spin–orbit coupling.", "The remaining notes are on the crystal's structure and ground state.", "r²SCAN puts the magnetic metals Cr, Fe and Co too low in energy beside many of their compounds, so one that has been made can seem unstable, most of all where that element is among its competing phases.", "r²SCAN can give a metal moments that are too large, or that the real one lacks, and can choose the wrong order."], "values": {"is_altermagnet": false, "largest_spin_moment_within_a_sphere_μB": 2.6}, "structure": {"cell": {"a": 6.34, "b": 3.61, "c": 7.5, "beta": 90.59}, "sites": [["Hf", "1a", 0, 0, 0], ["Ti", "1b", 0.1043, 0.5, 0.3465], ["Ti", "1b", 0.5949, 0.5, 0.4972], ["Fe", "1a", 0.4145, 0, 0.2295], ["Fe", "1a", 0.9229, 0, 0.6251], ["Fe", "1b", 0.1603, 0.5, 0.7286], ["Fe", "1b", 0.6797, 0.5, 0.1211], ["As", "1a", 0.3088, 0, 0.5493], ["As", "1a", 0.8017, 0, 0.3189], ["As", "1b", 0.3134, 0.5, 0.0284], ["As", "1b", 0.7638, 0.5, 0.8044]], "relaxed_in": "r²SCAN", "starting_structure": "a calculated one from the Open Quantum Materials Database"}, "ground_state": {"method": "r²SCAN", "program": "dft", "energy_above_hull_meV_per_atom": 49, "magnetic_order": "antiferromagnetic"}, "notes_on_the_results": {"notes": ["It isn't an altermagnet, since a translation takes one spin's atoms to the other's, which makes the two spins' bands the same at every k-point. None of the orders that were searched is one."]}}